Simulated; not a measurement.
{"formula": "PtSi", "space_group": "I4/mcm", "property": "electron–phonon coupling and superconductivity", "method": {"name": "Harmonic phonons and their coupling to the electrons by linear response in r²SCAN, without spin–orbit coupling, and then the isotropic Eliashberg equations, with an assumed μ* of 0.13, the conventional value (arXiv:cond-mat/9604124), which we take at the phonons' root mean square energy", "program": "dft", "known_error": "In our tests on 39 superconductors it gave 0.3 to 5.5 times the measured transition temperature, and typically 1.3 times, on 20 its λ was typically 1.5 times the value inferred from experiment, and a few metals that hardly superconduct, or don't, got transitions of up to 12 K."}, "notes": ["The mesh of phonons stands for a supercell 14 Å wide. The electrons' smearing of 0.4 eV, with which the phonons were calculated, can hide a weak charge-density wave. For the sums over the Fermi surface, the phonons and their coupling were interpolated onto a much denser mesh.", "Spin–orbit coupling is left out, which may matter with Pt.", "A transition temperature of zero means that none was found down to 0.1 K."], "caution": "Some of these results are doubtful; see the notes after them.", "structure": {"cell": {"a": 8.234, "c": 4.628}, "sites": [["Pt", "8h", 0.1756, 0.6756, 0], ["Si", "8h", 0.3866, 0.8866, 0]], "relaxed_in": "r²SCAN", "starting_structure": "a calculated one from the Alexandria database"}, "values": {"electron_phonon_coupling_lambda": 0.19, "lambda_by_the_element_that_moves": {"Pt": 0.13, "Si": 0.06}, "three_lowest_branches_share_of_lambda_percent": 38, "most_strongly_coupled_share_of_the_zone_that_gives_half_of_lambda_percent": 33, "superconducting_temperature_K": 0.0, "superconducting_temperature_at_other_mu_star_K": {"0.10": 0, "0.16": 0}, "superconducting_temperature_anisotropic_K": 0.0, "sommerfeld_coefficient_with_phonon_enhancement_mJ_per_K2_per_mol_of_formula_units": 0.85, "states_of_both_spins_at_fermi_level_per_eV_per_atom": 0.15, "plasma_energy_eV": 3.2, "root_mean_square_fermi_speed_1e6_m_per_s": 0.71, "coupling_weighted_logarithmic_mean_phonon_energy_meV": 13, "coupling_weighted_root_mean_square_phonon_energy_meV": 26, "lambda_times_mean_square_phonon_energy_meV2": 120, "phonon_energy_below_which_half_of_lambda_lies_meV": 11, "highest_phonon_energy_meV": 57}, "measured": ["Measured on PtSi (Pnma): plasma energy 3.69 eV (film, IR ellipsometry).", "Measured on PtSi (B31, Pnma): superconducting temperature 0.88 K."], "ground_state": {"method": "r²SCAN", "program": "dft", "energy_above_hull_meV_per_atom": 88, "magnetic_order": "none"}, "notes_on_the_results": {"notes": ["With an eighth of the points on the mesh for the Fermi surface, λ comes out within 1%. The full mesh's density of states is within 3% of the converged one. The phonons' own mesh wasn't refined. The phonons were calculated directly at none of the wavevectors that would double the primitive cell, so an instability there could be missed.", "The remaining notes are on the crystal's structure and ground state.", "The crystal lies 88 meV per atom above another structure of this formula, a measured one (COD 2106969) in space group Pnma."]}, "run_times": {"this_property": ["r²SCAN single point, 2 runs (8 atoms): 8 s (81 k-points) and 23 s (648 k-points) on 4 vCPUs (Intel Xeon).", "r²SCAN relaxation (8 atoms, 256 k-points, 2 steps): 16 s on 4 vCPUs (Intel Xeon).", "r²SCAN DFPT electron–phonon coupling with its ground state, Boltzmann resistivity and Eliashberg equations (8 atoms, 6×6×6 k-mesh, 3×3×3 q-mesh, 18×18×18 fine k- and q-mesh): 8.6 min on 60 vCPUs (Intel Xeon).", "Together these used 8.6 vCPU-hours."]}}